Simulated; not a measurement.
{"formula": "TlFe2SnO6", "space_group": "P1", "property": "Bader charges", "method": {"name": "r²SCAN+U (U = 2.5 eV on Fe), with Bader's analysis of the density", "program": "our DFT code", "known_error": "In our tests on over 100 crystals, our DFT code's and VASP's mean charges of an element differed by 0.01 e in the median, and by about 0.3 e at most, in perchlorates, where our DFT code's match a calculation with all the electrons."}, "notes": ["Sites are numbered by element in the order of the structure's list, and are given only where an element's atoms differ by 0.05 e or more.", "A Bader charge is not an oxidation state: in a salt it's usually smaller, and in an alloy it also counts how the atoms share the space.", "Our own script averages the atoms' charges, and gives any maximum of the density on a bond between two like atoms of a non-metal or metalloid to those atoms.", "Electrons between the atoms, as in an electride, count as an atom's unless the density has a maximum there.", "The values leave out spin–orbit coupling.", "The remaining notes are on the crystal's structure and ground state.", "r²SCAN+U can choose the wrong magnetic order, or give one to a crystal that really has none."], "caution": "The crystal's structure or ground state is in some doubt; see the notes after the results.", "values": {"mean_charges_e": {"Tl": 1.61, "Fe": 1.7, "Sn": 2.52, "O": -1.25}, "charges_of_unlike_sites_e": {"Fe1": 1.49, "Fe2": 1.91, "O1": -1.27, "O2": -1.24, "O3": -1.23, "O4": -1.29, "O5": -1.28, "O6": -1.22}, "mean_basin_volumes_Å3": {"Tl": 15.7, "Fe": 8.7, "Sn": 10.5, "O": 12.4}}, "structure": {"cell": {"a": 5.339, "b": 5.394, "c": 5.621, "alpha": 91.35, "beta": 117.68, "gamma": 119.36}, "sites": [["Tl", "1a", 0, 0, 0], ["Fe", "1a", 0.4345, 0.2114, 0.6592], ["Fe", "1a", 0.4516, 0.7234, 0.1798], ["Sn", "1a", 0.0278, 0.5127, 0.5457], ["O", "1a", 0.2524, 0.4473, 0.3618], ["O", "1a", 0.2696, 0.3493, 0.8558], ["O", "1a", 0.5046, 0.9109, 0.8633], ["O", "1a", 0.558, 0.1096, 0.3736], ["O", "1a", 0.9123, 0.7988, 0.3689], ["O", "1a", 0.9473, 0.589, 0.8663]], "relaxed_in": "r²SCAN+U (U = 2.5 eV on Fe)", "starting_structure": "a calculated one from the Alexandria database"}, "ground_state": {"method": "r²SCAN+U", "program": "our DFT code", "energy_above_hull_meV_per_atom": 125, "magnetic_order": "ferrimagnetic"}, "notes_on_the_results": {"notes": ["The remaining notes are on the crystal's structure and ground state.", "The crystal comes out as a metal with its U, which suits insulators: a U favours moments, and an order of charges or orbitals that would open a gap can be missed."]}, "run_times": {"this_property": ["Our DFT code, r²SCAN+U single point with Bader charges (10 atoms, 9×9×9 k-mesh, spin-polarised): 2.4 min on 16 vCPUs (Intel Xeon)."]}}